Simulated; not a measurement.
{"formula": "CH4O2N2", "space_group": "P2_12_12_1", "property": "orbital make-up of the electronic states", "method": {"name": "r²SCAN+rVV10, with Löwdin's projections of the states", "program": "our DFT code", "known_error": "In our tests on 61 crystals, our DFT code and VASP agreed within 0.05 eV on a centre and 1 point on a share nine times in ten, but another choice of orbitals often changes a share by 10 to 60% of itself, and typically moves a centre by 0.1 eV, or by 0.3 for an early metal's d and 0.7 for a metal's p."}, "notes": ["Our DFT code projects the states on free atoms' orbitals, made orthogonal by Löwdin's method, and our own script averages over energy, so counts and shares are approximate.", "A shell's centre is the mean energy of the middle 80% of its filled states, over all its element's atoms, and its marks are the means around their 10% and 90% points. Its count includes its share of the bonds, so a formally empty shell has one too.", "What a shell has below the lowest energy that is counted, as in the 2s bands of N, O and F, is left out, so its count can be short.", "Energies are from the valence-band top, and states are counted down to −12 eV. A shell may have gaps between its marks, so its centre is a mean and needn't be a level. Weight in a distant band can pull a mark far out, and the centre too.", "The shares of the highest filled and the lowest empty state are means over any states that are degenerate with them. Those within 0.3 eV can differ, since a flatter band nearby can outweigh that state.", "The rest of the states lies in shells that aren't named, such as most elements' outer s, or in no orbital, as between the atoms.", "The remaining notes are on the crystal's structure and ground state.", "In a crystal of molecules, the gap in r²SCAN+rVV10 was typically 35 to 45% narrower than by G₀W₀ in our tests."], "structure": {"cell": {"a": 4.578, "b": 7.284, "c": 8.561}, "sites": [["C", "4a", 0.1151, 0.0161, 0.4952], ["H", "4a", 0.0609, 0.2228, 0.8531], ["H", "4a", 0.1559, 0.8491, 0.7718], ["H", "4a", 0.2133, 0.3446, 0.7037], ["H", "4a", 0.2981, 0.5128, 0.9147], ["O", "4a", 0.0431, 0.1249, 0.3869], ["O", "4a", 0.1493, 0.072, 0.0048], ["N", "4a", 0.0456, 0.3418, 0.7864], ["N", "4a", 0.0839, 0.5005, 0.882]], "relaxed_in": "r²SCAN+rVV10", "starting_structure": "a measured one from the Crystallography Open Database"}, "values": {"filled_shells": {"C 2p": {"electrons_per_atom": 1.5, "centre_eV": -5.42, "lower_mark_eV": -8.7, "upper_mark_eV": -4.3}, "H 1s": {"electrons_per_atom": 0.5, "centre_eV": -7.27, "lower_mark_eV": -9.4, "upper_mark_eV": -3.5}, "O 2p": {"electrons_per_atom": 4.8, "centre_eV": -2.5, "lower_mark_eV": -6.6, "upper_mark_eV": -0.3}, "N 2p": {"electrons_per_atom": 3.7, "centre_eV": -6.03, "lower_mark_eV": -9.3, "upper_mark_eV": -0.5}}, "shares_within_0.3_eV_of_the_valence_band_top_percent": {"O 2p": 57, "N 2p": 38, "H 1s": 1, "the rest": 3}, "shares_within_0.3_eV_of_the_conduction_band_bottom_percent": {"C 2p": 43, "O 2p": 24, "H 1s": 10, "N 2p": 8, "the rest": 14}, "shares_of_the_highest_filled_state_percent": {"O 2p": 48, "N 2p": 48, "H 1s": 2, "the rest": 2}, "shares_of_the_lowest_empty_state_percent": {"C 2p": 48, "O 2p": 26, "H 1s": 9, "N 2p": 7, "the rest": 11}}, "ground_state": {"method": "r²SCAN+rVV10", "program": "our DFT code", "energy_above_hull_meV_per_atom": 133, "magnetic_order": "none"}, "run_times": {"this_property": ["Our DFT code, r²SCAN+rVV10 single point with density of states (36 atoms, 72 k-points, 672-point k-mesh for the density of states): 81 s on 16 vCPUs (Intel Xeon)."]}}